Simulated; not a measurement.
{"formula": "KAlSiS4", "space_group": "I-4", "property": "relaxed structure and formation energy", "method": {"name": "r²SCAN+rVV10", "program": "dft"}, "notes": ["A learned potential took the relaxation's first steps, and DFT finished it. No distortion of lower symmetry was looked for, except any that an order of spins or orbitals brings, so the crystal may be unstable against one.", "The hull is built from a list of measured and predicted phases of these elements, in the same method. Most of those were relaxed by a learned potential and then loosely by DFT, which in a few left the potential's cell as it was.", "The formation energy is relative to bcc K, fcc Al, diamond Si and orthorhombic S₈.", "The gap in r²SCAN+rVV10 is typically 20 to 30% too narrow, by our tests."], "values": {"formation_energy_eV_per_atom": -1.138, "energy_above_hull_meV_per_atom": 108, "cohesive_energy_eV_per_atom": 4.25, "band_gap_eV": 4.3, "gap_is_direct": false, "least_direct_gap_eV": 4.38, "density_g_per_cm3": 2.07, "volume_Å3_per_atom": 25.49, "magnetic_order": "none", "dimensions_of_bonding": 3, "is_polar": false, "nearest_neighbours_Å": {"Si–S": 2.14, "Al–S": 2.26, "K–S": 3.0}, "neighbours": {"K": "8 S (4 at 3.00 and 4 at 3.58 Å)", "Al": "4 S at 2.26 Å [AlS₄ tetrahedron, angles 106 to 117°]", "Si": "4 S at 2.14 Å [SiS₄, with angles of 101 and 129°]", "S": "1 Si at 2.14 Å, 1 Al at 2.26 Å (Si–S–Al 124°) and 2 K at 3.00 and 3.58 Å"}, "shortest_distances_of_other_pairs_Å": {"K–Si": 3.88, "Al–Si": 3.88}, "lowest_mixture_of_other_formulas": [{"formula": "KAlSi2S6", "space_group": "P1", "share_of_atoms": 0.714, "formation_energy_eV_per_atom": -1.098, "structure_is_from": "our own calculations"}, {"formula": "KAlS2", "space_group": "C2/c", "share_of_atoms": 0.286, "formation_energy_eV_per_atom": -1.534, "structure_is_from": "Alexandria"}], "energy_above_that_mixture_meV_per_atom": 84}, "structure": {"cell": {"a": 6.522, "c": 8.387}, "sites": [["K", "2a", 0, 0, 0], ["Al", "2b", 0, 0, 0.5], ["Si", "2c", 0, 0.5, 0.25], ["S", "8g", 0.1585, 0.2491, 0.3595]], "relaxed_in": "r²SCAN+rVV10", "before_relaxation": {"source": "a calculated one from the Alexandria database", "space_group": "I-4", "cell": {"a": 6.578, "c": 8.684}, "sites": [["K", "2a", 0, 0, 0], ["Al", "2b", 0, 0, 0.5], ["Si", "2c", 0, 0.5, 0.25], ["S", "8g", 0.1538, 0.2505, 0.3609]]}}, "notes_on_the_results": {"notes": ["Through its 4 S, Al shares corners with 4 Si. Through its 4 S, Si shares corners with 4 Al. That count leaves out K.", "The crystal lies 108 meV per atom above another structure of this formula, one from our own calculations in space group P4/nbm. That structure has a formation energy of −1.246 eV per atom and 25.7 Å³ per atom, and is listed with 14 atoms in its primitive cell. On its own mesh of k-points, that structure's gap is 3.9 eV in r²SCAN+rVV10.", "No moments survive from a start with parallel spins.", "The band gap is indirect, from the zone-boundary point k = (0, 0, 1) to a point near k = (0.72, 0.23, 0.07). The least direct gap lies at a point near k = (0.75, 0, 0). Here k is in the reciprocal axes of the conventional cell."], "on_the_method": {"known_error": "On compounds with a large volume per atom in our tests, it missed measured formation enthalpies by 0.06 eV per atom and volumes by 1.7% on average. Its competing phases and elements may have used any of our builds. Put on one zero, their energies agreed within 0.13 meV per atom in nine of ten, but about one magnetic run in fifty ended in another state."}}, "run_times": {"relaxation_and_ground_state": ["The learned potential PET-MAD, first guess at the structure, which DFT may not use (7 atoms): 12 s on 4 vCPUs (Intel Xeon).", "r²SCAN+rVV10 single point, 2 runs (7 atoms): 5 s (192 k-points) and 6 s (4×4×4 k-mesh, spin-polarised) on 4 vCPUs (AMD EPYC).", "r²SCAN+rVV10 relaxation (7 atoms, 4×4×4 k-mesh, 6 steps): 6 s on 4 vCPUs (AMD EPYC).", "r²SCAN+rVV10 single point with band energies, 4 runs (7 atoms, 4×4×4 k-mesh): from 4 s (bands at 15 k-points) to 7 s (bands at 76 k-points) on 4 vCPUs (AMD EPYC), summing to 23 s.", "Together these used 3.5 vCPU-minutes."]}}